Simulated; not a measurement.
{"step": "Al(C2H5)I2* → Al(C2H5)I* + I*", "face": "Al₃Sc(111)", "about": "Part of a network of reactions for the thermal atomic layer deposition of Al3Sc on itself. The slab was cut from the crystal at rev-vdW-DF2's lattice (a = 4.094 Å), and is 7.3 Å thick, with its lowest 50% of atoms held and Al and Sc outermost. In rev-vdW-DF2 it had the lowest surface energy of 9 endings of 5 low-index faces that aren't polar, each in its smallest cell, at chemical potentials midway between those of the film's equilibria with its two neighbouring solids. In rev-vdW-DF2's tests of this slab with Cl, CO and an adatom, a finer k-mesh than the energies' moved an energy of adsorption by up to 0.03 eV (2.3%), a wider cell (where the site was the same) by 0.04 eV (2.8%), and more held layers by 0.11 eV (7.6%), where the percentages are of those energies' mean size.", "method": "Plane-wave PAW DFT in our DFT code. rev-vdW-DF2 made the structures and vibrations, from starts that learned potentials proposed, and r²SCAN+rVV10, optB88-vdW and RPBE are single points on those structures. optB88-vdW is close kin to rev-vdW-DF2, so their agreement shows little, and RPBE has no dispersion, so it binds large fragments too weakly. A star marks what is adsorbed. Each fragment is alone in its cell on a clean face, where a film that grows is crowded and rough. Energies are electronic, with no zero-point energy unless they say so. The slab is Al48Sc16, with its lowest 32 atoms held, in a cell of 1.16 nm² by 27.5 Å, with a dipole correction. Its k-mesh is 2×2 shifted for structures and 3×3 shifted for energies, which are extrapolated from a Gaussian smearing of 0.2 eV. Each energy had a search for lower electronic states. rev-vdW-DF2's also tested for a magnet, and the other methods have spin only where it found one. Wavenumbers are with the slab held still, so by the reduced mass the stretch of a bond to one of its atoms is too low, by up to about half where that atom is much the lighter. Reactants and products are each at their lowest found, and apart, from runs that aren't among those timed here. Free molecules and solids were relaxed in rev-vdW-DF2 too, in cells and meshes of their own, and each method has one cutoff for them and the slab. Atoms count as bonded within 1.22 times the sum of their covalent radii plus 0.1 Å, and hollows of different stacking aren't told apart.", "search": "The learned potential PET-MAD began 18 scans and 40 guesses with the bonds half made, and refined the lowest, which it also tried at 24 other places. Another learned potential climbed from 32 copies of the lowest tops. DFT tried 5 of the lowest paths, and a lower one may exist. Moves between sites and conformers are taken to be faster than the step. One calculator jumped between all these structures, which is the likely cause of any warning on its trajectory's energy.", "known_errors": ["Against 15 barriers of small molecules on Ru, Rh, Ir and NiAl, derived from measurements (three are those of functionals that match molecular beams, one of them RPBE), the mean absolute error was 0.41 eV (46% of the mean size) in rev-vdW-DF2, 0.50 (55%) in r²SCAN+rVV10, 0.35 (39%) in optB88-vdW and 0.16 (18%) in RPBE. On average rev-vdW-DF2 put the 7 from the gas 0.56 eV (77%) too low, the 5 splittings on the surface 0.29 eV (31%) too low and the 3 recombinations 0.28 eV (22%) too high. In rev-vdW-DF2, 29 differences between them of over 0.2 eV (0.87 on average) were 58% off, and 86% had the right sign. So rev-vdW-DF2 missed our pass mark (0.2 eV and 25%, with differences under 50% off and 85% right in sign). RPBE met it. Trends between faces are barely tested. No measured case had a halogen, a precursor or a large ligand, or was on Mo or a silicide.", "In all 26 whole reactions that were checked against tabulated enthalpies (of metal halides, carbonyls and RuO₄), all four methods put the way from the gaseous precursor to the film too far uphill, by a mean 1.6 to 1.9 eV a molecule (47% to 57% of the mean size). Their spread doesn't show this error, and how it's shared among the steps is unknown.", "A random 162 steps were searched again on PET-MAD alone, about three times as hard and from another seed. In rev-vdW-DF2 its top was over 0.1 eV lower (about 14% of a typical barrier) in 24, and that much higher in 11. Only 10 of the lower ones were converged saddles that lead to the products, and those were at most 0.5 eV lower.", "As a test of the program alone, VASP made r²SCAN+rVV10 single points on the same structures for 1099 steps of smaller fragments without spin. Its barriers differed from our DFT code's by a mean 0.004 eV (0.6% of their mean size), and by at most 0.03."], "outcome": "The top is a saddle that was converged on DFT's forces, with a negative curvature along its mode. DFT relaxations from its two sides gave the structures before and after it. Those could stop at 0.05 eV/Å, so either may be a shelf and no true minimum.", "top_above_the_reactants_eV": {"rev-vdW-DF2": 0.14, "r²SCAN+rVV10": 0.16, "optB88-vdW": 0.13, "RPBE": 0.1, "range": "0.06 eV, 45% of their mean size (0.03 eV without RPBE)"}, "top_above_the_free_molecule_eV": {"rev-vdW-DF2": -2.22, "r²SCAN+rVV10": -2.25, "optB88-vdW": -2.25, "RPBE": -1.0, "range": "1.25 eV, 65% of their mean size (0.03 eV without RPBE)", "signs": "agree"}, "reaction_energy_eV": {"rev-vdW-DF2": -0.07, "r²SCAN+rVV10": -0.1, "optB88-vdW": -0.05, "RPBE": -0.2, "range": "0.15 eV, 143% of their mean size (0.05 eV without RPBE)", "signs": "agree"}, "rates": {"about": "By transition-state theory, at kT/h over the highest in free energy of the top and the two sides, with no tunnelling, diffusion or count of equivalent paths. Where two fragments meet, a constant is per site, and is to be multiplied by both coverages. The adsorbate's atoms vibrate harmonically on a rigid slab, with imaginary modes and those under 50 cm⁻¹ raised to that, which understates the entropy of what is loosely bound.", "°C": [200, 300, 400], "forward": {"rev-vdW-DF2_zero_point_change_to_the_top_eV": 0.0, "rev-vdW-DF2_prefactor_over_the_top_at_300_°C_per_s": "3.3e+12", "log10_rate_constant_per_s": {"rev-vdW-DF2": [11.1, 11.3, 11.5], "r²SCAN+rVV10": [10.8, 11.2, 11.4], "optB88-vdW": [11.1, 11.4, 11.6], "RPBE": [11.5, 11.7, 11.8], "range": [0.7, 0.5, 0.4], "range_without_RPBE": [0.3, 0.2, 0.2]}}, "backward": {"rev-vdW-DF2_zero_point_change_to_the_top_eV": -0.01, "rev-vdW-DF2_prefactor_over_the_top_at_300_°C_per_s": "1.7e+12", "log10_rate_constant_per_s": {"rev-vdW-DF2": [10.1, 10.5, 10.8], "r²SCAN+rVV10": [9.5, 10.0, 10.3], "optB88-vdW": [10.4, 10.7, 10.9], "RPBE": [9.1, 9.7, 10.1], "range": [1.3, 1.0, 0.8], "range_without_RPBE": [0.9, 0.7, 0.6]}}, "from_the_gas": {"about": "Of an ideal gas that is trapped at every collision, and then either leaves or takes this step, on 15 sites a nm².", "collisions_per_site_and_s_at_10_Pa": [4600.0, 4200.0, 3800.0], "log10_chance_per_collision": {"rev-vdW-DF2": [0.0, 0.0, 0.0], "r²SCAN+rVV10": [0.0, 0.0, 0.0], "optB88-vdW": [0.0, 0.0, 0.0], "RPBE": [0.0, 0.0, 0.0], "range": [0.0, 0.0, 0.0], "range_without_RPBE": [0.0, 0.0, 0.0]}}}, "in_rev-vdW-DF2": {"apart": {"Al(C2H5)I2*": "Al to 2 Al and 1 Sc; I to 1 Al and 1 Sc; I to 1 Sc", "Al(C2H5)I*": "Al to 2 Al and 1 Sc; I to 1 Sc", "I*": "I to 2 Al and 1 Sc"}, "along_the_path": {"before": {"eV_against_the_top_on_the_structures_mesh": -0.14, "parting_Al1–I10_Å": 2.84, "bonded": "Al to 2 Al and 1 Sc; I to 1 Sc; I to 1 Al and 1 Sc"}, "top": {"eV_against_the_top_on_the_structures_mesh": 0.0, "parting_Al1–I10_Å": 3.0, "bonded": "Al to 2 Al and 1 Sc; I to 1 Sc (×2)"}, "after": {"eV_against_the_top_on_the_structures_mesh": -0.24, "parting_Al1–I10_Å": 4.56, "bonded": "Al to 2 Al and 1 Sc; I to 1 Sc; I to 2 Al and 1 Sc"}}, "at_the_top": {"bonds_to_the_slab_Å": {"Al1–Al(s)": [2.67, 2.86], "Al1–Sc(s)": [3.19], "I9–Sc(s)": [2.99], "I10–Sc(s)": [2.96]}, "own_bonds_Å": {"Al1–C2": 1.99, "C2–C5": 1.53, "Al1–I9": 2.71, "Al1–I10": 3.0}, "bader_charge_e": -0.77, "bader_charges_e": {"Al1": 1.21, "C2": -0.64, "C5": 0.04, "I9": -0.69, "I10": -0.61}, "work_function_eV": {"clean": 4.43, "with_it": 4.53}, "d_band_centre_of_the_bonded_atoms_when_clean_eV": 1.95, "largest_move_of_a_slab_atom_Å": 0.29, "wavenumbers_cm-1": "17i 22 29 41 56 61 74 90 110 117 154 201 229 276 563 596 896 931 995 1150 1206 1351 1385 1421 1443 2896 2912 2948 2964 2980", "structure_Å": "Al1 0.00 0.00 2.13; C2 0.97 -0.82 3.66; H3 0.33 -0.65 4.54; H4 1.87 -0.18 3.80; C5 1.37 -2.29 3.56; H6 0.50 -2.94 3.38; H7 2.07 -2.46 2.72; H8 1.87 -2.64 4.48; I9 -0.37 2.58 2.89; I10 -2.60 -1.39 2.67; Sc(s) 0.31 2.34 -0.01; Al(s) -1.13 -0.11 -0.28; Al(s) 1.83 -0.14 -0.05; Sc(s) -2.55 -2.62 -0.03"}}, "notes": ["No barrier was sought between the gas and its adsorbed state."], "run_times": ["a search for a fragment's poses with the learned potential PET-MAD (74 atoms): 349 s on 16 vCPUs (AMD EPYC).", "a search for a step's saddles with the learned potential PET-MAD (74 atoms): 555 s on 16 vCPUs (AMD EPYC).", "rev-vdW-DF2 search for a saddle and its ends in our DFT code, with the learned potential PET-MAD choosing the steps, 2 runs (74 atoms): 204 to 1,008 s each on 16 vCPUs (AMD EPYC).", "rev-vdW-DF2 relaxation of a slab in our DFT code (64 atoms): 17 s on 16 vCPUs (AMD EPYC).", "rev-vdW-DF2 single point on a slab in our DFT code, with a search for lower electronic states, 3 runs (64 to 74 atoms): 16 to 205 s each on 16 vCPUs (AMD EPYC).", "r²SCAN+rVV10 single point on a slab in our DFT code, with a search for lower electronic states, 2 runs (64 to 74 atoms): 73 to 87 s each on 16 vCPUs (AMD EPYC).", "optB88-vdW single point on a slab in our DFT code, with a search for lower electronic states, 2 runs (64 to 74 atoms): 23 to 34 s each on 16 vCPUs (AMD EPYC).", "RPBE single point on a slab in our DFT code, with a search for lower electronic states, 2 runs (64 to 74 atoms): 19 to 26 s each on 16 vCPUs (AMD EPYC).", "searches for saddles and their ends with a learned potential, and not DFT (74 atoms): 19 s on one shared H100.", "rev-vdW-DF2 force constants of an adsorbate by finite differences in our DFT code, 2 runs (74 atoms): 327 to 335 s each on 16 vCPUs (AMD EPYC)."]}